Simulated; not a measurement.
{"formula": "Nb2CS2", "space_group": "R-3m", "property": "plasma frequency and Fermi velocity", "method": {"name": "r²SCAN+rVV10", "program": "The DFT code and BoltzTraP2 26.3.1", "known_error": "In our tests on 28 metals, its plasma frequencies missed the measured ones by 13% in the median and were mostly too high, most of all in the magnets Fe and FeSn, at 1.7 and 2.6 times the measured."}, "notes": ["BoltzTraP2 interpolated the bands from 765 irreducible k-points. The sums over the Fermi surface are at 300 K, without spin–orbit coupling. The plasma frequency is Drude's, unscreened. All electrons are taken to have one mean free path λ, which isn't calculated. Correlations that make electrons heavier are left out."], "structure": {"cell": {"a": 3.283, "c": 25.682}, "sites": [["Nb", "6c", 0, 0, 0.3797], ["C", "3a", 0, 0, 0], ["S", "6c", 0, 0, 0.2241]], "relaxed_in": "r²SCAN+rVV10", "starting_structure": "a calculated one from the Materials Project"}, "values": {"plasma_frequency_eV": 3.96, "rms_fermi_velocity_1e5_m_per_s": 5.58, "resistivity_times_mean_free_path_1e-16_ohm_m2": 18.9, "lowest_plasma_frequency_eV": 1.84, "highest_plasma_frequency_eV": 4.67, "resistivity_times_mean_free_path_along_best_axis_1e-16_ohm_m2": 13.7, "resistivity_times_mean_free_path_along_worst_axis_1e-16_ohm_m2": 79.8}, "ground_state": {"method": "r²SCAN+rVV10", "program": "dft", "energy_above_hull_meV_per_atom": 36, "magnetic_order": "none"}, "notes_on_the_results": {"notes": ["The plasma frequency is 4.67 eV in the ab plane and 1.84 along c, with a root mean square of 3.96.", "The resistivity times λ is 13.7 × 10⁻¹⁶ Ω m² in the ab plane and 79.8 along c, with a harmonic mean of 18.9."]}, "run_times": {"this_property": ["r²SCAN+rVV10 single point with band energies, 2 runs (5 atoms, 675 k-points): 6 s (bands at 111 k-points) and 7 s (bands at 264 k-points) on 4 vCPUs (AMD EPYC).", "r²SCAN+rVV10 single point with band energies, 3 runs (5 atoms, 675 k-points): from 4 s (bands at 320 k-points) to 18 s (bands at 765 k-points) on 16 vCPUs, summing to 29 s.", "BoltzTraP2, band interpolation and Boltzmann transport, 3 runs (5 atoms, 3 bands): from 7 s (111 irreducible k-points) to 9 s (765 irreducible k-points) on 4 vCPUs (AMD EPYC), summing to 23 s.", "Together these used 10 vCPU-minutes."]}}